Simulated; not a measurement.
{"formula": "Co4Nb2O9", "space_group": "C2/c", "property": "the electronic and static permittivities, Born charges and optical vibrations at Γ", "method": {"name": "the dielectric response, starting from the crystal as relaxed in RPBE", "program": "our DFT code", "as_run": ["Our DFT code calculated the response to a field and the vibrations at Γ by perturbation theory in RPBE, for the relaxed crystal, in its magnetic order."], "in_general": "Perturbation theory gives the electronic permittivity and, except in most magnets, the Born charges. Where it can't take the ground state's functional, another stands in. Harmonic vibrations give the ions' part. Against measurements, r²SCAN's electronic permittivity was typically 5% off (HSE06's 2%), at worst 31% high or 66% low, and the top frequency 3%. Across 120 crystals, r²SCAN's static permittivity was typically 4% off below 20, and 21% above. Our DFT code gives the electrons' response and force constants. A repeat uses VASP. Our own scripts take slopes where runs give only forces or Berry phases, impose symmetry and sum rules, find the modes, and apply Gonze and Lee's formulas.", "caveats": ["In our tests r²SCAN's ε∞ was 7% above measurement in GaAs, but 29% in Cu₂O, whose band edge has d states."]}, "notes": ["Our DFT code calculated the response to a field and the vibrations at Γ by perturbation theory in RPBE, for the relaxed crystal, in its magnetic order."], "caution": "Some of these results are doubtful; see the notes after them.", "values": {"electronic_permittivity": null, "static_permittivity": null, "refractive_index": null, "birefringence": null, "lowest_optical_vibration_at_Γ_in_cm⁻¹": null, "highest_vibration_at_Γ_without_the_longitudinal_shift_in_cm⁻¹": null, "highest_vibration_at_Γ_with_the_longitudinal_shift_in_cm⁻¹": null}, "structure": {"cell": {"a": 9.118, "b": 5.12, "c": 14.483, "beta": 92.87}, "sites": [["Co", "8f", 0.1712, 0.0108, 0.0107], ["Co", "8f", 0.171, 0.0111, 0.8099], ["Nb", "8f", 0.0142, 0.4948, 0.1432], ["O", "4e", 0, 0.7902, 0.25], ["O", "8f", 0.006, 0.174, 0.4201], ["O", "8f", 0.1454, 0.343, 0.2508], ["O", "8f", 0.1591, 0.3174, 0.9122], ["O", "8f", 0.1711, 0.3447, 0.5833]], "relaxed_in": "RPBE", "starting_structure": "a measured one from the Crystallography Open Database"}, "notes_on_the_results": {"notes": ["This tool's values are printed only as calculated, and are too unsure to count as results. In RPBE the least direct gap is only 0.22 eV, under our limit of 0.3 eV, below which the response to a field may not be converged.", "Electronic permittivity ε∞, with the ions held: 18.94 along b, and from 10.36 to 14.52 in the plane of a and c, with a mean of 14.61. Well below the gap and above the vibrations, the mean gives a refractive index of 3.822, and the birefringence is 1.133. In RPBE, whose gaps are usually too narrow, the least direct gap is only 0.22 eV, so the index and the figures that follow from it may be too large. In our tests r²SCAN's ε∞ was 7% above measurement in GaAs, but 29% in Cu₂O, whose band edge has d states.", "Born charges in e, as means over directions, with their range over an element's sites: Co +2.32 to +2.67, Nb +6.09, O −2.64 to −2.24.", "Static permittivity, with the ions free and the cell held: 37.1 along b, and from 28.3 to 37.1 in the plane of a and c, with a mean of 34.2. Of the 19.5 that the ions add to the mean, 2.28 comes from the vibration at 179 cm⁻¹ (kinetic energy 71% Co and 19% O), 2.16 from that at 217 cm⁻¹ (58% O and 35% Co) and 1.64 from that at 246 cm⁻¹ (78% O and 18% Nb). The lowest vibration that adds 0.1 or more is at 51 cm⁻¹ (41% Co, 36% Nb and 23% O), and adds 0.30. The polar vibrations' mean frequency, weighted by what each adds and taken over inverse squares, is 162 cm⁻¹.", "Optical vibrations at Γ, without the longitudinal shift, run from 51 to 699 cm⁻¹, and number 87. The lowest one's kinetic energy is 41% Co, 36% Nb and 23% O, and the highest one's 95% O. With the field that a long polar wave brings, the polar vibrations reach 676 cm⁻¹ at most, so the highest frequency is still the 699 of one that isn't polar."], "on_the_method": {"caveats": ["This tool's values are printed only as calculated, and are too unsure to count as results.", "In RPBE, whose gaps are usually too narrow, the least direct gap is only 0.22 eV, so the index and the figures that follow from it may be too large."]}}, "run_times": {"this_calculation": ["Our DFT code, RPBE DFPT Γ-point phonons, permittivity and Born charges with their ground state (60 atoms, 60 k-points, 240-point k-mesh for the field's response in a reduced basis, spin-polarised): 11 h on 32 vCPUs (AMD EPYC)."]}}